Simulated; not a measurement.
{"formula": "Fe10O11F9", "space_group": "P1", "property": "electric field gradients and quadrupole couplings", "method": {"name": "r²SCAN+U (U = 2.5 eV on Fe)", "program": "dft", "known_error": "In our tests on 74 crystals, none a known magnet or with a U, 83 quadrupole couplings lay typically 10% from the measured ones, but small ones can be far off, and in four salts with nearly degenerate d orbitals Fe's Mössbauer splittings were mostly 1.6 to 3 times too large."}, "notes": ["The gradients are for atoms at rest. Vzz is the tensor's principal value of largest size. A coupling is the size of eQVzz/h, for the isotope's tabulated quadrupole moment Q (Stone, IAEA, INDC(NDS)-0833, 2021). A site's number counts its element's sites in the structure's order.", "The gradients are those of the magnetic state, whose order, uneven filling of the orbitals or slight distortion can give a site a gradient or an asymmetry that the structure's symmetry forbids. Where it makes a site's atoms differ, the largest is given. An NQR line leaves out the hyperfine field of that order, which would split it.", "The remaining notes are on the crystal's structure and ground state.", "In our tests on oxides, the gap in r²SCAN with a U missed measured ones by 0.5 eV on average, and was about as often too wide as too narrow.", "r²SCAN+U can choose the wrong magnetic order, or give one to a crystal that really has none."], "caution": "Some of these results are doubtful; see the notes after them.", "structure": {"cell": {"a": 4.642, "b": 4.653, "c": 15.126, "alpha": 89.63, "beta": 89.67, "gamma": 88.81}, "sites": [["Fe", "1a", 0, 0, 0], ["Fe", "1a", 0.0057, 0.0061, 0.7986], ["Fe", "1a", 0.4124, 0.5063, 0.8994], ["Fe", "1a", 0.4261, 0.4872, 0.6971], ["Fe", "1a", 0.4251, 0.4839, 0.1018], ["Fe", "1a", 0.4402, 0.4703, 0.3063], ["Fe", "1a", 0.5075, 0.5393, 0.4942], ["Fe", "1a", 0.9292, 0.0511, 0.5988], ["Fe", "1a", 0.9351, 0.0553, 0.1999], ["Fe", "1a", 0.9696, 1.0057, 0.3991], ["O", "1a", 0.1379, 0.1902, 0.3032], ["O", "1a", 0.1431, 0.2011, 0.1006], ["O", "1a", 0.1479, 0.2051, 0.6968], ["O", "1a", 0.1555, 0.1983, 0.8994], ["O", "1a", 0.2672, 0.6971, 0.7968], ["O", "1a", 0.2653, 0.6948, 0.0018], ["O", "1a", 0.2636, 0.7201, 0.4017], ["O", "1a", 0.6308, 0.3211, 0.2014], ["O", "1a", 0.65, 0.344, 0.5978], ["O", "1a", 0.6721, 0.3098, 0.401], ["O", "1a", 0.7848, 0.8389, 0.4968], ["F", "1a", 0.1689, 0.2303, 0.5016], ["F", "1a", 0.2297, 0.7055, 0.2018], ["F", "1a", 0.257, 0.7299, 0.5975], ["F", "1a", 0.6576, 0.2987, 0.7994], ["F", "1a", 0.6551, 0.2956, 0.9991], ["F", "1a", 0.7448, 0.8081, 0.2976], ["F", "1a", 0.7477, 0.8091, 0.1006], ["F", "1a", 0.7526, 0.8174, 0.699], ["F", "1a", 0.7627, 0.7991, 0.8994]], "relaxed_in": "r²SCAN+U (U = 2.5 eV on Fe)", "starting_structure": "a calculated one from the Materials Project"}, "values": {"sites": {"Fe1": {"Vzz_1e21_V_per_m2": 5.57, "asymmetry": 0.34}, "Fe2": {"Vzz_1e21_V_per_m2": 5.9, "asymmetry": 0.21}, "Fe3": {"Vzz_1e21_V_per_m2": 6.21, "asymmetry": 0.32}, "Fe4": {"Vzz_1e21_V_per_m2": 10.1, "asymmetry": 0.62}, "Fe5": {"Vzz_1e21_V_per_m2": 10.2, "asymmetry": 0.73}, "Fe6": {"Vzz_1e21_V_per_m2": -4.92, "asymmetry": 0.7}, "Fe7": {"Vzz_1e21_V_per_m2": -4.54, "asymmetry": 0.74}, "Fe8": {"Vzz_1e21_V_per_m2": 9.0, "asymmetry": 0.36}, "Fe9": {"Vzz_1e21_V_per_m2": 5.82, "asymmetry": 0.41}, "Fe10": {"Vzz_1e21_V_per_m2": 9.09, "asymmetry": 0.37}, "O1": {"Vzz_1e21_V_per_m2": -8.48, "asymmetry": 0.54, "Vzz_axis": "at 88° to its shortest bond (to Fe)", "isotope": "17O", "quadrupole_coupling_size_MHz": 5.25, "highest_NQR_line_MHz": 1.5}, "O2": {"Vzz_1e21_V_per_m2": -5.93, "asymmetry": 0.37, "Vzz_axis": "at 90° to its shortest bond (to Fe)", "isotope": "17O", "quadrupole_coupling_size_MHz": 3.67, "highest_NQR_line_MHz": 1.07}, "O3": {"Vzz_1e21_V_per_m2": -5.83, "asymmetry": 0.4, "Vzz_axis": "at 89° to its shortest bond (to Fe)", "isotope": "17O", "quadrupole_coupling_size_MHz": 3.61, "highest_NQR_line_MHz": 1.05}, "O4": {"Vzz_1e21_V_per_m2": -5.68, "asymmetry": 0.45, "Vzz_axis": "at 90° to its shortest bond (to Fe)", "isotope": "17O", "quadrupole_coupling_size_MHz": 3.52, "highest_NQR_line_MHz": 1.02}, "O5": {"Vzz_1e21_V_per_m2": -5.5, "asymmetry": 0.34, "Vzz_axis": "at 90° to its shortest bond (to Fe)", "isotope": "17O", "quadrupole_coupling_size_MHz": 3.4, "highest_NQR_line_MHz": 0.999}, "O6": {"Vzz_1e21_V_per_m2": -5.47, "asymmetry": 0.34, "Vzz_axis": "at 90° to its shortest bond (to Fe)", "isotope": "17O", "quadrupole_coupling_size_MHz": 3.39, "highest_NQR_line_MHz": 0.994}, "O7": {"Vzz_1e21_V_per_m2": 10.4, "asymmetry": 0.76, "Vzz_axis": "towards a neighbouring Fe", "isotope": "17O", "quadrupole_coupling_size_MHz": 6.43, "highest_NQR_line_MHz": 1.77}, "O8": {"Vzz_1e21_V_per_m2": -5.31, "asymmetry": 0.35, "Vzz_axis": "at 88° to its shortest bond (to Fe)", "isotope": "17O", "quadrupole_coupling_size_MHz": 3.29, "highest_NQR_line_MHz": 0.963}, "O9": {"Vzz_1e21_V_per_m2": -5.88, "asymmetry": 0.23, "Vzz_axis": "at 89° to its shortest bond (to Fe)", "isotope": "17O", "quadrupole_coupling_size_MHz": 3.64, "highest_NQR_line_MHz": 1.08}, "O10": {"Vzz_1e21_V_per_m2": 8.31, "asymmetry": 0.96, "Vzz_axis": "towards a neighbouring Fe", "isotope": "17O", "quadrupole_coupling_size_MHz": 5.14, "highest_NQR_line_MHz": 1.37}, "O11": {"Vzz_1e21_V_per_m2": -9.0, "asymmetry": 0.64, "Vzz_axis": "at 89° to its shortest bond (to Fe)", "isotope": "17O", "quadrupole_coupling_size_MHz": 5.57, "highest_NQR_line_MHz": 1.57}, "F1": {"Vzz_1e21_V_per_m2": -8.58, "asymmetry": 0.39}, "F2": {"Vzz_1e21_V_per_m2": -7.73, "asymmetry": 0.45}, "F3": {"Vzz_1e21_V_per_m2": -7.86, "asymmetry": 0.37}, "F4": {"Vzz_1e21_V_per_m2": -8.01, "asymmetry": 0.46}, "F5": {"Vzz_1e21_V_per_m2": -8.02, "asymmetry": 0.45}, "F6": {"Vzz_1e21_V_per_m2": -8.56, "asymmetry": 0.47}, "F7": {"Vzz_1e21_V_per_m2": -8.17, "asymmetry": 0.5}, "F8": {"Vzz_1e21_V_per_m2": -7.98, "asymmetry": 0.39}, "F9": {"Vzz_1e21_V_per_m2": -8.03, "asymmetry": 0.57}}}, "ground_state": {"method": "r²SCAN+U", "program": "dft", "energy_above_hull_meV_per_atom": 38, "magnetic_order": "antiferromagnetic"}, "notes_on_the_results": {"notes": ["By Löwdin's projections, O1's p orbital along the axis of Vzz holds 1.82 electrons, and the two across it 1.64 each on average; O11's p orbital along the axis of Vzz holds 1.83 electrons, and the two across it 1.64 each on average; O7's p orbital along the axis of Vzz holds 1.53 electrons, and the two across it 1.78 each on average. These counts move charge from anions to cations, so they compare only between sites with like neighbours, and to about 0.03 electron. In our tests such counts followed large changes of a gradient, but not always those of about 10%.", "Where the asymmetry is near 1, Vzz's sign and axis say little.", "The remaining notes are on the crystal's structure and ground state.", "The electrons with a U may settle in several states, and this is the lowest that a search found in this cell."]}, "run_times": {"this_property": ["r²SCAN+U single point with electric field gradients (60 atoms, 56 k-points, spin-polarised): 15 min on 16 vCPUs (Intel Xeon).", "r²SCAN+U single point (60 atoms, 56 k-points, spin-polarised): 9.1 min on 16 vCPUs (AMD EPYC).", "Together these used 6.5 vCPU-hours."]}}